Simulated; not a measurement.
{"formula": "Mn6C2N", "space_group": "P-31m", "property": "electric field gradients and quadrupole couplings", "method": {"name": "r²SCAN", "program": "dft", "known_error": "In our tests on 74 crystals, none a known magnet or with a U, 83 quadrupole couplings lay typically 10% from the measured ones, but small ones can be far off, and in four salts with nearly degenerate d orbitals Fe's Mössbauer splittings were mostly 1.6 to 3 times too large."}, "notes": ["The gradients are for atoms at rest. Vzz is the tensor's principal value of largest size. A coupling is the size of eQVzz/h, for the isotope's tabulated quadrupole moment Q (Stone, IAEA, INDC(NDS)-0833, 2021).", "The gradients are those of the magnetic state, whose order, uneven filling of the orbitals or slight distortion can give a site a gradient or an asymmetry that the structure's symmetry forbids. Where it makes a site's atoms differ, the largest is given. An NQR line leaves out the hyperfine field of that order, which would split it.", "The remaining notes are on the crystal's structure and ground state.", "r²SCAN can give a metal moments that are too large, or that the real one lacks, and can choose the wrong order."], "caution": "Some of these results are doubtful; see the notes after them.", "structure": {"cell": {"a": 4.904, "c": 4.417}, "sites": [["Mn", "6k", 0.3348, 0, 0.2508], ["C", "2c", "1/3", "2/3", 0], ["N", "1b", 0, 0, 0.5]], "relaxed_in": "r²SCAN", "starting_structure": "a calculated one, made by putting other elements into a structure from the Materials Project or the Crystallography Open Database and relaxing it with the learned potential PET-OMat"}, "values": {"sites": {"Mn": {"Vzz_1e21_V_per_m2": -1.2, "asymmetry": 0.62, "Vzz_axis": "at 30° to its shortest bond (to N)", "isotope": "55Mn", "quadrupole_coupling_size_MHz": 9.61, "highest_NQR_line_MHz": 2.71}, "C": {"Vzz_1e21_V_per_m2": 0.13, "asymmetry": 0.0}, "N": {"Vzz_1e21_V_per_m2": 0.23, "asymmetry": 0.0, "isotope": "14N", "quadrupole_coupling_size_MHz": 0.114, "highest_NQR_line_MHz": 0.085}}}, "ground_state": {"method": "r²SCAN", "program": "dft", "energy_above_hull_meV_per_atom": 69, "magnetic_order": "ferromagnetic"}, "notes_on_the_results": {"notes": ["By Löwdin's projections, Mn's d orbitals hold 5.75 electrons, and dxy + dx²−y² − (dxz + dyz)/2 − dz² is +0.13, with z along the axis of Vzz. These counts move charge from anions to cations, so they compare only between sites with like neighbours, and to about 0.03 electron. A positive imbalance makes Vzz more positive, but uneven p orbitals, which aren't counted, often outweigh it.", "At C and N, a coarser mesh of k-points may change the gradient by up to a quarter, or by 0.04 × 10²¹ V/m² where it is small."]}, "run_times": {"this_property": ["r²SCAN single point with electric field gradients, 2 runs (9 atoms, spin-polarised): 47 s (2,535 k-points) and 92 s (5,491 k-points) on 16 vCPUs (AMD EPYC).", "r²SCAN single point (9 atoms, 1,100 k-points, spin-polarised): 33 s on 16 vCPUs (AMD EPYC).", "Together these used 46 vCPU-minutes."]}}